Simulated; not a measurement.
{"formula": "Pd7CuP2", "space_group": "I4/mmm", "property": "Bader charges", "method": {"name": "r²SCAN, with Bader's analysis of the density", "program": "our DFT code", "known_error": "In our tests on over 100 crystals, our DFT code's and VASP's mean charges of an element differed by 0.01 e in the median, and by about 0.3 e at most, in perchlorates, where our DFT code's match a calculation with all the electrons."}, "notes": ["Sites are numbered by element in the order of the structure's list, and are given only where an element's atoms differ by 0.05 e or more.", "A Bader charge is not an oxidation state: in a salt it's usually smaller, and in an alloy it also counts how the atoms share the space.", "Our own script averages the atoms' charges, and gives any maximum of the density on a bond between two like atoms of a non-metal or metalloid to those atoms.", "Electrons between the atoms, as in an electride, count as an atom's unless the density has a maximum there."], "values": {"mean_charges_e": {"Pd": -0.06, "Cu": 0.29, "P": 0.07}, "charges_of_unlike_sites_e": {"Pd1": -0.2, "Pd2": 0.05, "Pd3": -0.08}, "mean_basin_volumes_Å3": {"Pd": 15.8, "Cu": 11.8, "P": 12.5}}, "structure": {"cell": {"a": 3.92, "c": 19.231}, "sites": [["Pd", "2a", 0, 0, 0], ["Pd", "4d", 0, 0.5, 0.25], ["Pd", "8g", 0, 0.5, 0.1016], ["Cu", "2b", 0, 0, 0.5], ["P", "4e", 0, 0, 0.1696]], "relaxed_in": "r²SCAN", "starting_structure": "a calculated one from the Alexandria database"}, "ground_state": {"method": "r²SCAN", "program": "our DFT code", "energy_above_hull_meV_per_atom": 53, "magnetic_order": "none"}, "run_times": {"this_property": ["Our DFT code, r²SCAN single point with Bader charges (10 atoms, 675 k-points): 26 s on 4 vCPUs (AMD EPYC)."]}}